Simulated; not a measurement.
{"formula": "Li2NpO4", "space_group": "Pnma", "property": "refractive index and optical absorption", "method": {"name": "r²SCAN by independent particles, moved to HSE06's gap, without excitons, local fields, phonons or spin–orbit coupling", "program": "dft", "known_error": "We have no test on magnets, and in our tests on 54 other crystals with direct gaps over 1.2 eV, it missed the refractive index measured below the gap by 3% on average."}, "notes": ["Spin–orbit coupling, which is left out, splits a partly filled f shell, and may change the gap and this spectrum markedly.", "The onsets share the error of HSE06's gap. We have no test on such magnets, and in our tests on four magnetic dioxides of actinides HSE06 missed the measured gap by 0.3 eV on average.", "Coordinates of k are in the reciprocal axes of the conventional cell.", "The remaining notes are on the crystal's structure and ground state.", "A partly filled 5f shell has several states in r²SCAN, and a calculation can end in one that is up to 0.1 eV per atom above the lowest, with another gap and another ranking of the magnetic orders.", "The ground state's moments on neptunium are the spins alone, without the orbital moments that spin–orbit coupling brings. The real moments on neptunium, and their order, may be quite different, or they may vanish.", "r²SCAN puts the filled 5f levels of neptunium too high and the empty ones too low, so the real gap may be much wider than r²SCAN's, as it was by 1.5 to 2 eV in our tests of three dioxides.", "With spin–orbit coupling a gap in r²SCAN is usually too narrow, so it needn't be nearer the real one than the gap without.", "r²SCAN can choose the wrong magnetic order, or give one to a crystal that really has none."], "caution": "Some of these results are doubtful; see the notes after them.", "values": {"refractive_index_at_long_wavelengths": 2.03, "electronic_permittivity": 4.13, "refractive_index_at_589_nm": 2.09, "refractive_index_at_589_nm_by_polarisation": {"along a": 2.08, "along b": 2.09, "along c": 2.09}, "birefringence_at_long_wavelengths": 0.017, "birefringence_at_589_nm": 0.004, "abbe_number": 26, "onset_of_direct_absorption_at_1_per_μm_eV": 4.51, "onset_above_band_gap_eV": 0.82, "onset_of_direct_absorption_at_10_per_μm_eV": 4.72, "direct_absorption_at_589_nm_per_μm": 0, "efficiency_of_an_ideal_solar_cell_0.5_μm_thick_by_direct_absorption_percent": 0.1}, "structure": {"cell": {"a": 10.429, "b": 6.014, "c": 5.096}, "sites": [["Li", "4a", 0, 0, 0], ["Li", "4c", 0.0755, 0.25, 0.4593], ["Np", "4c", 0.2609, 0.25, 0.0128], ["O", "4c", 0.1028, 0.25, 0.8251], ["O", "4c", 0.412, 0.25, 0.2167], ["O", "8d", 0.1638, 0.0127, 0.2653]], "relaxed_in": "r²SCAN", "starting_structure": "a guess, made by putting other elements into another crystal's structure, and relaxing or resizing it with learned potentials"}, "ground_state": {"method": "r²SCAN", "program": "dft", "energy_above_hull_meV_per_atom": 0, "magnetic_order": "antiferromagnetic"}, "notes_on_the_results": {"notes": ["Every transition is moved up by 2.07 eV, which makes the least direct gap 3.71 eV, as in HSE06. The band gap in HSE06 is 3.69 eV, and without phonons nothing is absorbed between the two.", "The transition across r²SCAN's least direct gap, at the zone-boundary point k = (0, 0.5, 0.5), is forbidden or nearly so: its Kane energy 2|p|²/m is under 0.01 eV. No transition at that point up to 3.0 eV higher has a mean Kane energy of 1 eV.", "Direct absorption that is under 1 per μm, but can still matter in a thick piece, begins at the least direct gap of 3.71 eV.", "The polarisations' onsets lie close together: their spread, from where one reaches 1 per μm to where all do, is 0.06 eV.", "Up to 11 eV, the mean ε₂, smoothed by 0.1 eV, has peaks of 4.1 at 5.5 eV, 4.2 at 8.5 eV and 3.0 at 10.1 eV.", "The shift exceeds the gap that it corrects, so the strength of the absorption near the edge is uncertain. Where that absorption is strong, the index is uncertain too, even at long wavelengths. In a magnet one shift for all transitions is crude, and those within an ion's own shell, which colour many such crystals, are missing. With Np, spin–orbit coupling could lower the edge by anything from almost nothing to about 1.2 eV, and no value from this spectrum is corrected for that. If p, d or f levels of Np form a band edge, spin–orbit coupling mixes them, which can brighten a weak or forbidden transition, though not one that parity forbids. r²SCAN misplaces the f levels of Np, so the transitions from or to them are unreliable."]}, "run_times": {"this_property": ["HSE06 single point with band energies, 2 runs (28 atoms, 24 k-points, bands at 4 k-points, spin-polarised): 3.4 to 7.9 min each on 16 vCPUs.", "PBEsol+U single point, 2 runs (28 atoms, 8 k-points, spin-polarised): 20 to 36 s each on 4 vCPUs (Intel Xeon).", "PBEsol+U search for the lowest filling of the orbitals (28 atoms, 8 k-points, spin-polarised, light settings): 22 s on 4 vCPUs (Intel Xeon).", "r²SCAN single point with independent-particle optics, 2 runs (28 atoms, 120 k-points, spin-polarised): 1.8 min (1 k-point for the optics, 86 empty bands) and 16 min (122 empty bands, k·p interpolation between the k-points) on 16 vCPUs (Intel Xeon).", "Together these used 7.9 vCPU-hours."]}}